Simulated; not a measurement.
{"formula": "ScNbO4", "space_group": "P2/c", "property": "point defect", "of": {"defect": "Cr on Sc's site"}, "method": {"name": "r²SCAN supercell at one k-point, searched from several starting structures in PBEsol, corrected for its size, and set against HSE06's band edges, with the energies of the states that are stable or nearly so from a larger supercell of 240 atoms", "program": "VASP 6.6.1, with our DFT code for the band edges and the permittivity, and pydefect 0.10.1 for the correction", "known_error": "Twenty-nine levels of Ti to Cu, nearly all in tetrahedral semiconductors, were 0.2 eV from measured ones on average, but both in gaps of over 3.5 eV were 0.8 too high; formation energies were 0.5 eV off for Schottky and Frenkel pairs, nearly all in halides, and a like calculation of neutral oxygen vacancies was 0.8 eV off; those tests had no larger supercell."}, "notes": ["Charges from +3 to −3 were calculated, in a supercell of 96 atoms whose images lie 11.2 Å apart. There, at one mean-value k-point, away from Γ, VASP relaxed 58 defect structures with PBEsol, and then, with r²SCAN, the best at each charge that the defect held. A relaxation stops, often at its first step in the second functional, once it is predicted to gain under 4 meV more in the first or 8 meV in the second, and that gain is counted. One that runs out of steps may have up to 50 meV left. The size correction (after Kumagai and Oba) uses a static permittivity of 19 to 32 by axis.", "The remaining notes are on the crystal's structure and ground state.", "In a wide-gap oxide of Ti, V, Nb, Ta, Mo or W, the gap in r²SCAN is typically 0 to 15% below the measured edge of absorption, by our tests."], "caution": "Some of these results are doubtful; see the notes after them.", "values": {"host_band_gap_eV": 5.13, "stable_charges": [3, 2, 1, 0, -1, -2], "transition_levels": [{"charges": "+3/+2", "above_valence_band_eV": 1.29, "below_conduction_band_eV": 3.84}, {"charges": "+2/+1", "above_valence_band_eV": 1.59, "below_conduction_band_eV": 3.54}, {"charges": "+1/0", "above_valence_band_eV": 1.92, "below_conduction_band_eV": 3.21}, {"charges": "0/-1", "above_valence_band_eV": 4.38, "below_conduction_band_eV": 0.74}, {"charges": "-1/-2", "above_valence_band_eV": 4.64, "below_conduction_band_eV": 0.49}], "formation_energy_with_fermi_level_at_valence_band_top_eV": {"+3": -4.77, "+2": -3.48, "+1": -1.9, "0": 0.02, "-1": 4.4, "-2": 9.04}, "formation_energy_with_fermi_level_in_mid_gap_eV": 0.02, "growth_for_these_energies": {"favours_the_defect": "most", "chemical_potentials_from_elements_at_0_K_eV": {"Cr": -4.44, "Sc": -8.3}, "in_equilibrium_with": ["solid CrNbO₄ from Alexandria"]}, "unpaired_electrons": {"+3": 0, "+2": 1, "+1": 2, "0": 3, "-1": 4, "-2": 5}, "capture_of_a_carrier": {"charge_before": 1, "captures": "electron", "zero_phonon_line_eV": 3.21, "relaxation_energy_eV": 1.0, "mean_phonon_energy_meV": 74, "huang_rhys_factor": 13.5, "classical_barrier_to_nonradiative_capture_eV": 1.24, "emission_peak_if_radiative_eV": 2.22, "emission_width_at_300_K_eV": 0.68}}, "structure": {"cell": {"a": 4.821, "b": 5.689, "c": 5.093, "beta": 91.08}, "sites": [["Sc", "2e", 0, 0.1824, 0.25], ["Nb", "2f", 0.5, 0.6838, 0.25], ["O", "4g", 0.236, 0.1144, 0.5928], ["O", "4g", 0.2815, 0.3937, 0.0621]], "relaxed_in": "r²SCAN", "starting_structure": "a calculated one from the Materials Project"}, "ground_state": {"method": "r²SCAN", "program": "our DFT code", "energy_above_hull_meV_per_atom": 0, "magnetic_order": "none"}, "notes_on_the_results": {"notes": ["Aligned by the mean electrostatic potential, HSE06's valence-band top lies 0.71 eV below r²SCAN's, and its conduction-band bottom 0.47 eV above r²SCAN's, whose gap is 3.95 eV with the supercell's settings. Unless it is said below, a deep level stays put while those edges move, so its depth changes by that edge's shift.", "With r²SCAN, VASP also relaxed the states that are stable or nearly so in a larger supercell, of 240 atoms whose images lie 15.4 Å apart, and corrected them likewise. That changed their energies by +0.01 eV at +3, +0.01 eV at +2, 0.00 eV at +1, −0.02 eV at 0, −0.03 eV at −1 and −0.03 eV at −2. The results include those changes, while the structures, the relaxation that follows a capture and any other state's energy are the first cell's. Counting from the valence-band top, the first cell alone gave (+3/+2) at 1.29 eV; (+2/+1) at 1.59 eV; (+1/0) at 1.94 eV; (0/−1) at 4.39 eV; (−1/−2) at 4.63 eV.", "At a charge of +3, it has 6 O at 1.66 to 2.08 Å, where Sc had 6 O at 2.06 to 2.20 Å. At a charge of +2, with one unpaired electron and 81% of the atoms' spin on one Cr, it has 6 O at 1.67 to 2.07 Å, where Sc had 6 O at 2.06 to 2.20 Å. At a charge of +1, with two unpaired electrons and 87% of the atoms' spin on one Cr, it has 6 O at 1.84 to 2.03 Å, where Sc had 6 O at 2.06 to 2.20 Å. At a charge of 0, with three unpaired electrons and 95% of the atoms' spin on one Cr, it has 6 O at 1.98 to 2.03 Å, where Sc had 6 O at 2.06 to 2.20 Å. At a charge of −1, with four unpaired electrons and 77% of the atoms' spin on one Cr, it has 6 O at 1.99 to 2.08 Å, where Sc had 6 O at 2.06 to 2.20 Å.", "At a charge of +1 the defect can capture an electron from the conduction-band bottom, which frees 3.21 eV. The atoms then move, by 1.6 amu^½ Å in mass-weighted distance, and give 1.00 eV to phonons, so the emission peaks at 2.22 eV. Of that relaxation, 0.29 eV is the correction for the cell's size, mostly for the ions' polarisation beyond it. The motion and its forces are only those within the cell. By the forces that set off that motion, the phonons' mean energy is 74 meV, and so the Huang–Rhys factor is 14. That makes the band 0.64 eV wide at half its height in the cold, and 0.68 eV at 300 K. The two states' parabolas cross 1.2 eV up, which is the classical barrier to capture without light. Any error in HSE06's gap passes into these energies. Stiff modes rule the phonons' mean energy, so the Huang–Rhys factor is a lower bound. This isn't the light of a transition within Cr's own d or f shells, which wasn't calculated. The electron is taken from its band's edge, though by this method it first traps itself in this crystal, by 0.40 eV, which would lower the zero-phonon line by as much. In our tests in GaN, this method's emission peaks were 0.15 to 0.9 eV too low.", "At a charge of +1 and −1 at least one starting structure didn't settle, or rearranged the whole cell, and is left out. Where Cr has a partly filled d or f shell, its levels are less sure, since r²SCAN misplaces such a shell.", "With the Fermi level at the valence-band top, the formation energy is 16.16 eV at a charge of −3. By these runs that charge is never stable, and in a larger cell the defect may not keep it.", "O₂ is taken as no richer than at 1000 K and 1 bar, and all else is at 0 K. With the Fermi level less than 1.90 eV above the valence-band top, or less than 0.73 eV below the conduction-band bottom, its energy is below zero, so it would form until it had pushed the Fermi level back.", "By this method, the last electron at a charge of −2 is bound hardly more deeply, if at all, than one that traps itself in the perfect crystal, which gains 0.40 eV with its self-interaction avoided. So it may belong or pass to the host, and that charge may not be stable. Its structure at a charge of −2 isn't described here, and may differ by bonds that are broken or made. Only the nearest neighbours are listed, so longer bonds may be left out. In such a compound of Nb, HSE06's gap may be too wide as well as too narrow, and the levels' depths err with it. The edges' error also passes into the formation energies of charged states, and of those with a shallow or localised carrier."]}, "run_times": {"this_property": ["Our DFT code, r²SCAN single point (12 atoms, 72 k-points): 7 s on 4 vCPUs (AMD EPYC).", "Our DFT code, HSE06 single point with band energies (12 atoms, 40 k-points, bands at 12 k-points): 70 s on 16 vCPUs (AMD EPYC).", "Our DFT code, r²SCAN single point with band energies (12 atoms, 144 k-points, bands at 4 k-points): 11 s on 4 vCPUs (AMD EPYC).", "Our DFT code, r²SCAN DFPT Γ-point phonons, permittivity and Born charges with their ground state (12 atoms, 72 k-points, further k-points of its own for the field's response): 17 s on 16 vCPUs (AMD EPYC).", "pydefect, finite-size charge corrections, 55 runs: 2 to 4 s each on 4 vCPUs, summing to 2.2 min.", "Its runs, timed or not, include those on the perfect crystal, and any on an element, but not those behind its hull of competing phases."]}}